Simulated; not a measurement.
{"formula": "Ag2Au3Zn2", "space_group": "Immm", "property": "electric field gradients and quadrupole couplings", "method": {"name": "r²SCAN", "program": "dft", "known_error": "These runs use's own PAW data, which differ from the ground state's."}, "notes": ["The gradients are for atoms at rest. Vzz is the tensor's principal value of largest size. A coupling is the size of eQVzz/h, for the isotope's tabulated quadrupole moment Q (Stone, IAEA, INDC(NDS)-0833, 2021). A site's number counts its element's sites in the structure's order.", "Spin–orbit coupling is left out, which can move the gradients at and beside Au. In our tests it moved some heavy elements' by next to nothing, and Bi's in Bi₂Se₃ by over half."], "caution": "Some of these results are doubtful; see the notes after them.", "values": {"sites": {"Ag": {"Vzz_1e21_V_per_m2": -3.5, "asymmetry": 0.33}, "Au1": {"Vzz_1e21_V_per_m2": -17.3, "asymmetry": 0.69, "Vzz_axis": "along a (towards a neighbouring Au)", "isotope": "197Au", "quadrupole_coupling_size_MHz": 228, "highest_NQR_line_MHz": 123}, "Au2": {"Vzz_1e21_V_per_m2": -11.5, "asymmetry": 0.34, "Vzz_axis": "along a (towards a neighbouring Au)", "isotope": "197Au", "quadrupole_coupling_size_MHz": 153, "highest_NQR_line_MHz": 77.9}, "Zn": {"Vzz_1e21_V_per_m2": -4.39, "asymmetry": 0.38, "isotope": "67Zn", "quadrupole_coupling_size_MHz": 13.0, "highest_NQR_line_MHz": 3.78}}}, "structure": {"cell": {"a": 2.864, "b": 4.195, "c": 19.456}, "sites": [["Ag", "4i", 0, 0, 0.4282], ["Au", "2a", 0, 0, 0], ["Au", "4j", 0.5, 0, 0.2965], ["Zn", "4j", 0.5, 0, 0.1556]], "relaxed_in": "r²SCAN", "starting_structure": "a calculated one from the Alexandria database"}, "ground_state": {"method": "r²SCAN", "program": "dft", "energy_above_hull_meV_per_atom": 66, "magnetic_order": "none"}, "notes_on_the_results": {"notes": ["By Löwdin's projections in the DFT code, Au1's d orbitals hold 9.80 electrons, and dxy + dx²−y² − (dxz + dyz)/2 − dz² is +0.03, with z along the axis of Vzz; Au2's d orbitals hold 9.78 electrons, and dxy + dx²−y² − (dxz + dyz)/2 − dz² is +0.01, with z along the axis of Vzz. These counts move charge from anions to cations, so they compare only between sites with like neighbours, and to about 0.03 electron. A positive imbalance makes Vzz more positive, but uneven p orbitals, which aren't counted, often outweigh it.", "The gradient at Au1 and Au2 is less sure than the known error says. Those of linear gold(I) were 11 to 38% too small, and those of square-planar gold(III) up to 1.9 mm/s off, most of all where the measured one is near zero.", "At Ag and Zn, a coarser mesh of k-points may change the gradient by up to a quarter, or by 0.04 × 10²¹ V/m² where it is small."]}, "run_times": {"this_property": ["r²SCAN single point with electric field gradients (7 atoms, 4,096 k-points): 60 s on 4 vCPUs (Intel Xeon).", "r²SCAN single point with electric field gradients on a coarser k-mesh as a check (7 atoms, 1,875 k-points): 70 s on 4 vCPUs (Intel Xeon).", "r²SCAN single point (7 atoms, 784 k-points): 38 s on 4 vCPUs (Intel Xeon).", "Together these used 11 vCPU-minutes."]}}